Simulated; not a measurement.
{"formula": "BiSbTe", "space_group": "Pnma", "property": "surface energy and work function", "of": {"face": "(0 0 1)", "termination": "Te, with Bi at 0.80 Å and Sb at 3.78 Å beneath it as cut"}, "method": {"name": "r²SCAN+rVV10 on a slab", "program": "dft"}, "notes": ["The cut isn't flat, but goes round some atoms.", "The cut breaks 11.2 Bi–Te (3.39 Å) bonds per nm², besides 11.2 Sb–Te (3.67 Å) contacts, for the two new faces together.", "The slab is bare and stoichiometric. A learned potential (PET-OMat) chose its cut and starting positions, from which r²SCAN+rVV10 relaxed it.", "The values leave out spin–orbit coupling."], "caution": "Some of these results are doubtful; see the notes after them.", "structure": {"cell": {"a": 8.396, "b": 4.266, "c": 11.088}, "sites": [["Bi", "4c", 0.1492, 0.25, 0.2235], ["Sb", "4c", 0.1145, 0.25, 0.4924], ["Te", "4c", 0.085, 0.25, 0.8487]], "relaxed_in": "r²SCAN+rVV10", "starting_structure": "a calculated one from the Alexandria database", "slab": {"atoms": 12, "thickness_A": 11.1, "surface_cell": {"a": 4.27, "b": 8.4, "gamma": 90.0}}}, "values": {"surface_energy_J_per_m2": null, "work_function_eV": null}, "ground_state": {"method": "r²SCAN+rVV10", "program": "dft", "energy_above_hull_meV_per_atom": 64, "magnetic_order": "none"}, "notes_on_the_results": {"notes": ["More than 3.5 Å below the face, neighbouring atoms move 1.1 Å against each other as the slab relaxes, so it may no longer be a piece of this crystal. So its figures are unreliable, and none is given as a value.", "The remaining notes are on the crystal's structure and ground state.", "The ground state's bands, in r²SCAN+rVV10, touch or overlap only slightly, and that functional can close a real gap.", "Spin–orbit coupling takes the ground state's density of states at the Fermi level from 0.02 to 0.05 per eV per atom."], "on_the_method": {"known_error": "None applies, since it gives no value."}}, "run_times": {"this_property": ["The learned potential PET-OMat, first guess at the structure, which DFT may not use (12 atoms): 11 s on 4 vCPUs (Intel Xeon).", "The learned potential PET-OMat, screening and relaxations of candidate slabs, 3 runs (at most 128 atoms): from 28 s (1 face) to 9.1 min (14 faces) on 16 vCPUs, summing to 13 min.", "r²SCAN+rVV10 relaxation in a fixed cell, 3 runs (cell with vacuum): from 41 s (24 atoms, 27 k-points, 7 steps) to 2.2 min (48 atoms, 16 k-points, 8 steps) on 16 vCPUs (AMD EPYC), summing to 4.0 min.", "r²SCAN+rVV10 single point, 5 runs: from 20 s (12 atoms, 91 k-points, cell with vacuum) to 71 s (48 atoms, 25 k-points, cell with vacuum) on 16 vCPUs (AMD EPYC), summing to 2.9 min.", "r²SCAN+rVV10 single point (12 atoms, 520 k-points): 2.1 min on 4 vCPUs (Intel Xeon 6975P-C).", "r²SCAN+rVV10 single point with band energies, 2 runs (cell with vacuum): 44 s (24 atoms, 52 k-points, bands at 21 k-points) and 1.7 min (48 atoms, 25 k-points, bands at 12 k-points) on 16 vCPUs (AMD EPYC).", "Together these used 6.1 vCPU-hours.", "These runs were for 3 cuts of its faces together."]}}